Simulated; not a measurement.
{"formula": "SrYbI2F2", "space_group": "P4mm", "property": "band gap", "method": {"name": "HSE06, without phonons or spin–orbit coupling, but for the values that name the coupling", "program": "dft", "known_error": "In our tests on two compounds of divalent ytterbium, HSE06's gap without spin–orbit coupling was 0.3 and 0.85 eV narrower than the measured one."}, "notes": ["The change that spin–orbit coupling makes to the gap is from HSE06 made self-consistent with it.", "HSE06 puts ytterbium's filled 4f levels too high, so a gap that starts from them is too narrow, and far too narrow with the coupling.", "The remaining notes are on the crystal's structure and ground state.", "r²SCAN binds trivalent Yb too weakly, by about 0.6 eV for each Yb atom beyond its usual error, and divalent YbCl₂ by 0.4, in our tests against measurement.", "r²SCAN puts ytterbium's filled 4f states too high, so the real gap may be much wider than r²SCAN's.", "The ground state's two gaps alone don't show whether spin–orbit coupling has inverted the bands."], "values": {"band_gap_eV": 3.26, "gap_type": "indirect, but nearly direct", "valence_top_at": "A", "conduction_bottom_at": "Γ", "least_direct_gap_eV": 3.28, "least_direct_gap_at": "Γ", "band_gap_with_spin_orbit_eV": 2.62, "least_direct_gap_with_spin_orbit_eV": 2.64}, "structure": {"cell": {"a": 4.103, "c": 8.963}, "sites": [["Sr", "1a", 0, 0, 0], ["Yb", "1b", 0.5, 0.5, 0.2962], ["I", "1a", 0, 0, 0.4687], ["I", "1b", 0.5, 0.5, 0.8138], ["F", "2c", 0.5, 0, 0.1543]], "relaxed_in": "r²SCAN+rVV10", "starting_structure": "a calculated one from the Open Quantum Materials Database"}, "ground_state": {"method": "r²SCAN+rVV10", "program": "dft", "energy_above_hull_meV_per_atom": 12, "band_gap_eV": 0.93, "band_gap_with_spin_orbit_eV": 0.41, "magnetic_order": "none"}, "run_times": {"this_property": ["HSE06 single point with band energies (6 atoms, 147 k-points, bands at 6 k-points): 82 s on 16 vCPUs (Intel Xeon).", "HSE06+SOC single point with band energies (6 atoms, 147 k-points, bands at 2 k-points): 11 min on 16 vCPUs (Intel Xeon).", "Together these used 3.4 vCPU-hours."]}}